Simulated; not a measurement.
{"material": "NiSi on AlGaN₂(000-1)", "family": "contacts to nitride semiconductors", "design": {"semiconductor": "AlGaN2", "face": "(000-1)", "contact": "NiSi"}, "name": "NiSi on AlGaN₂(000-1)", "semiconductor": "AlGaN2", "semiconductor_face": "(000-1)", "contact": "NiSi", "contact_structure": "MnP type", "contact_space_group": "Pnma", "spin": "none, so any magnetic order is left out", "terminating_element": null, "segregated_element": null, "method": "Periodic cells of alternating semiconductor and contact, each with two interfaces and its own orientation of the contact, which takes the strain. The learned potential PET-MAD chose each cell's endings and arrangement. Our DFT code then relaxed all but the semiconductor's middle in r²SCAN (PAW, 480 eV). A barrier joins r²SCAN's Fermi level to the bulk's HSE06 band edges through the electrostatic potential in that middle, with spin–orbit coupling in the valence edge. It is the named face's, and the interface energy is the mean of that face's and the opposite one's. The interface energy is against the bulk semiconductor and the strained contact, whose strain energy is the learned potential's, at the chemical potentials given, which are in the middle of any range that is left free, and against the pure element for any added atoms. That with no reservoir has each cell at the potentials that favour it least, of those that the two crystals allow with the difference between the two mixed elements held as given. A relaxation has settled once its forces are under 0.12 eV/Å and the next step promises under 0.03 eV, or once they are under 0.35 eV/Å and two steps have gained under 0.03 eV.", "check_against_measurements": {"summary": "This method failed its comparison with measurements on such contacts. Against published electron barriers of 13 contacts on GaN and AlN, it was 1.16 eV off (root mean square), though studies of n-type and p-type layers differ by more than that among themselves. Within one study, the difference between two contacts was 1.00 eV off, which is worse than the 0.42 eV of predicting none. AlGaN₂, BN, most compounds and interface energies are unchecked. That comparison came before the search was made to favour stoichiometric faces, and a rerun of most of its cases was still worse than predicting none. The calculated gaps of GaN and AlN are 3.15 and 5.61 eV, against a measured 3.43 (Liu et al., MRS Proceedings) and 6.02 (Physical Review B 82, 075208, 2010). So these values are this method's, and aren't known to be a real contact's.", "properties": {}}, "notes": ["across this face the ordered alloy is a stack of pure planes, and each face is tried with only three of its four endings, so which parent compound's layer the contact meets, and a surplus of up to a plane, needn't be a preference", "on this polar face the barrier is rough, as the potential's slope in the semiconductor's middle is followed in a straight line to the face", "every interface is clean and at 0 K; the search lets the outer 3 to 4 Å of each crystal mix, which for a reactive metal can take up most or all of the contact, as that may be only 11 Å thick", "the search is short and can miss the lowest arrangement, and the barriers have no image lowering or band bending", "the k-mesh is shifted to leave out the zone's centre, so states at a band's very edge aren't sampled; a negative barrier means that the Fermi level lies in the band, and its size is rough", "VASP supplied the band edges' small steps from the k-mesh to the true extrema, and the spin–orbit shift", "the two mixed elements' chemical potentials differ as the energies of formation of AlN and GaN do, or as nearly as the contact allows", "in choosing the cells, any more or less N than a stoichiometric face has was priced at whichever end of the semiconductor's range of chemical potentials favours it least", "AlGaN₂ is an ordered crystal, which stands for the alloy with equal parts", "the search could add or remove outer atoms, so the element that meets the contact needn't be the one that usually ends this face"], "caution": "Some of these results are doubtful; see the notes after them.", "electron_barrier_eV": 1.19, "hole_barrier_eV": 2.99, "hse06_band_gap_eV": 4.18, "interface_energy_J_per_m2": 1.35, "interface_energy_with_no_reservoir_J_per_m2": 1.97, "values_are": "means over the cells", "cells_without_a_result": 0, "barrier_standard_error_eV": 0.52, "barrier_standard_error_is": "from these cells' scatter", "chemical_potentials_against_the_elements_eV": {"Al": -2.6, "Ga": -0.65, "N": -0.65, "Ni": -0.48, "Si": -0.48}, "cells": [{"contact_face": "(001)", "contact_strains_percent": [6.7, -6.0], "area_angstrom2": 34.3, "formula": "Al16Ga16N36Ni16Si18", "electron_barrier_eV": 2.16, "hole_barrier_eV": 2.02, "interface_energy_J_per_m2": 1.01, "rough_electron_barrier_at_the_opposite_face_eV": 0.68, "k_mesh": [6, 6, 1], "largest_force_eV_per_angstrom": 0.099, "relaxation_settled": true, "thickest_mixed_layer_angstrom": 0.0, "contact_atoms": 34, "contact_atoms_over_3.6_angstrom_from_the_semiconductors": 20, "structure_from_the_learned_potential": {"lattice_angstrom": [[6.291, 0.0, 0.0], [3.145, 5.448, 0.0], [2.956, 1.714, 33.741]], "species": ["Si", "Si", "Ni", "Ni", "Ni", "Ni", "Si", "Si", "Si", "Si", "N", "N", "N", "N", "Ga", "Ga", "Ga", "Ga", "N", "N", "N", "N", "Al", "Al", "Al", "Al", "N", "N", "N", "N", "Ga", "Ga", "Ga", "Ga", "N", "N", "N", "N", "Al", "Al", "Al", "Al", "N", "N", "N", "N", "Ga", "Ga", "Ga", "Ga", "N", "N", "N", "N", "Al", "Al", "Al", "Al", "N", "N", "N", "N", "Ga", "Ga", "Ga", "Ga", "N", "N", "N", "N", "Al", "Al", "Al", "Al", "N", "N", "N", "N", "Si", "Si", "Ni", "Ni", "Ni", "Ni", "Si", "Si", "Si", "Si", "Ni", "Ni", "Ni", "Ni", "Si", "Si", "Si", "Si", "Ni", "Ni", "Ni", "Ni", "Si", "Si"], "cartesian_positions_angstrom": [[9.251, 5.339, -13.388], [4.438, 2.558, -13.24], [5.107, 4.716, -12.701], [6.645, 2.064, -12.702], [2.762, 3.606, -11.968], [4.513, 0.587, -11.962], [6.893, 3.979, -11.54], [4.653, 4.506, -10.519], [6.238, 1.769, -10.518], [3.188, 1.839, -10.502], [6.164, 3.554, -9.896], [4.719, 1.1, -9.897], [3.312, 3.533, -9.895], [1.557, 0.894, -9.867], [6.297, 3.633, -7.914], [4.717, 0.903, -7.922], [3.143, 3.63, -7.92], [1.571, 0.904, -7.848], [6.299, 5.443, -7.291], [7.866, 2.73, -7.291], [9.426, 5.44, -7.293], [4.722, 2.724, -7.278], [-0.004, -0.004, -5.369], [7.866, 2.728, -5.368], [6.297, 5.445, -5.368], [4.721, 2.724, -5.372], [4.719, 0.906, -4.823], [6.293, 3.631, -4.823], [1.573, 0.906, -4.835], [3.146, 3.63, -4.823], [4.718, 0.908, -2.846], [6.291, 3.632, -2.846], [1.573, 0.908, -2.846], [3.145, 3.632, -2.846], [0.0, 0.0, -2.178], [7.864, 2.724, -2.178], [6.291, 5.448, -2.178], [4.718, 2.724, -2.178], [0.0, 0.0, -0.286], [7.864, 2.724, -0.286], [6.291, 5.448, -0.286], [4.718, 2.724, -0.286], [4.718, 0.908, 0.286], [6.291, 3.632, 0.286], [1.573, 0.908, 0.286], [3.145, 3.632, 0.286], [4.718, 0.908, 2.252], [6.291, 3.632, 2.252], [1.573, 0.908, 2.252], [3.145, 3.632, 2.252], [0.0, 0.0, 2.919], [7.864, 2.724, 2.919], [6.291, 5.448, 2.919], [4.718, 2.724, 2.919], [0.0, -0.0, 4.808], [7.866, 2.725, 4.81], [6.293, 5.449, 4.81], [4.718, 2.724, 4.808], [4.72, 0.909, 5.398], [6.289, 3.631, 5.384], [1.571, 0.906, 5.384], [3.148, 3.633, 5.398], [1.569, 0.907, 7.334], [6.287, 3.631, 7.335], [4.722, 0.912, 7.359], [3.149, 3.635, 7.359], [7.859, 2.723, 7.992], [3.141, -0.001, 7.993], [0.004, 0.004, 8.05], [4.722, 2.728, 8.051], [7.805, 2.691, 9.869], [6.233, 5.415, 9.87], [0.046, 0.027, 9.945], [4.764, 2.751, 9.947], [3.125, 3.622, 10.465], [4.699, 0.897, 10.466], [6.316, 3.647, 10.502], [1.598, 0.923, 10.5], [2.758, 3.416, 12.162], [4.335, 0.689, 12.164], [6.724, 3.89, 12.538], [2.006, 1.165, 12.535], [9.001, 5.198, 13.496], [4.284, 2.48, 13.484], [6.536, 1.962, 13.875], [4.965, 4.688, 13.877], [7.418, 4.29, 14.796], [2.701, 1.567, 14.78], [3.446, 3.796, 15.48], [5.005, 1.095, 15.479], [7.347, 2.419, 16.132], [5.763, 5.164, 16.132], [0.346, 0.207, 16.794], [5.098, 2.949, 16.8], [2.583, 3.302, 17.61], [4.145, 0.593, 17.61], [1.868, 1.086, 18.261], [6.603, 3.814, 18.303], [8.925, 5.16, 18.958], [4.287, 2.479, 18.971], [6.503, 1.923, 19.646], [4.913, 4.678, 19.64]]}, "structure_relaxed_in_r2scan": {"lattice_angstrom": [[6.291, 0.0, 0.0], [3.145, 5.448, 0.0], [2.985, 1.726, 33.758]], "species": ["Si", "Si", "Ni", "Ni", "Ni", "Ni", "Si", "Si", "Si", "Si", "N", "N", "N", "N", "Ga", "Ga", "Ga", "Ga", "N", "N", "N", "N", "Al", "Al", "Al", "Al", "N", "N", "N", "N", "Ga", "Ga", "Ga", "Ga", "N", "N", "N", "N", "Al", "Al", "Al", "Al", "N", "N", "N", "N", "Ga", "Ga", "Ga", "Ga", "N", "N", "N", "N", "Al", "Al", "Al", "Al", "N", "N", "N", "N", "Ga", "Ga", "Ga", "Ga", "N", "N", "N", "N", "Al", "Al", "Al", "Al", "N", "N", "N", "N", "Si", "Si", "Ni", "Ni", "Ni", "Ni", "Si", "Si", "Si", "Si", "Ni", "Ni", "Ni", "Ni", "Si", "Si", "Si", "Si", "Ni", "Ni", "Ni", "Ni", "Si", "Si"], "cartesian_positions_angstrom": [[9.239, 5.333, -13.427], [4.45, 2.566, -13.282], [5.102, 4.732, -12.706], [6.656, 2.053, -12.705], [2.773, 3.596, -11.984], [4.51, 0.603, -11.98], [6.895, 3.982, -11.588], [4.658, 4.505, -10.539], [6.233, 1.78, -10.538], [3.182, 1.837, -10.557], [6.158, 3.555, -9.908], [4.718, 1.109, -9.893], [3.32, 3.531, -9.893], [1.536, 0.886, -9.862], [6.297, 3.635, -7.942], [4.716, 0.907, -7.953], [3.144, 3.63, -7.953], [1.565, 0.903, -7.878], [6.298, 5.446, -7.283], [7.866, 2.73, -7.283], [9.422, 5.439, -7.279], [4.724, 2.726, -7.269], [-0.007, -0.004, -5.378], [7.865, 2.728, -5.379], [6.296, 5.446, -5.379], [4.72, 2.724, -5.381], [4.718, 0.908, -4.808], [6.293, 3.633, -4.81], [1.572, 0.907, -4.82], [3.146, 3.631, -4.808], [4.718, 0.908, -2.846], [6.291, 3.632, -2.846], [1.573, 0.908, -2.846], [3.145, 3.632, -2.846], [0.0, 0.0, -2.178], [7.864, 2.724, -2.178], [6.291, 5.448, -2.178], [4.718, 2.724, -2.178], [0.0, 0.0, -0.286], [7.864, 2.724, -0.286], [6.291, 5.448, -0.286], [4.718, 2.724, -0.286], [4.718, 0.908, 0.286], [6.291, 3.632, 0.286], [1.573, 0.908, 0.286], [3.145, 3.632, 0.286], [4.718, 0.908, 2.252], [6.291, 3.632, 2.252], [1.573, 0.908, 2.252], [3.145, 3.632, 2.252], [0.0, 0.0, 2.919], [7.864, 2.724, 2.919], [6.291, 5.448, 2.919], [4.718, 2.724, 2.919], [-0.002, -0.001, 4.819], [7.863, 2.724, 4.822], [6.29, 5.448, 4.822], [4.716, 2.723, 4.819], [4.719, 0.909, 5.39], [6.287, 3.63, 5.377], [1.569, 0.906, 5.377], [3.147, 3.633, 5.39], [1.567, 0.905, 7.345], [6.285, 3.629, 7.345], [4.719, 0.909, 7.366], [3.146, 3.632, 7.366], [7.857, 2.721, 7.979], [3.14, -0.003, 7.979], [0.001, 0.001, 8.033], [4.719, 2.725, 8.034], [7.802, 2.689, 9.874], [6.23, 5.412, 9.874], [0.038, 0.022, 9.947], [4.756, 2.746, 9.949], [3.119, 3.618, 10.442], [4.693, 0.893, 10.442], [6.309, 3.643, 10.465], [1.591, 0.919, 10.463], [2.783, 3.426, 12.156], [4.358, 0.699, 12.156], [6.734, 3.888, 12.519], [2.02, 1.167, 12.513], [9.018, 5.207, 13.469], [4.307, 2.488, 13.461], [6.55, 1.964, 13.85], [4.976, 4.691, 13.85], [7.445, 4.299, 14.783], [2.726, 1.575, 14.761], [3.459, 3.797, 15.471], [5.017, 1.097, 15.471], [7.363, 2.424, 16.101], [5.78, 5.166, 16.101], [0.354, 0.205, 16.784], [5.109, 2.95, 16.8], [2.614, 3.3, 17.595], [4.162, 0.615, 17.596], [1.868, 1.082, 18.256], [6.64, 3.832, 18.282], [8.959, 5.174, 18.947], [4.324, 2.497, 18.973], [6.528, 1.95, 19.639], [4.952, 4.68, 19.634]]}}, {"contact_face": "(011)", "contact_strains_percent": [6.7, -3.2], "area_angstrom2": 34.3, "formula": "Al16Ga17N34Ni16Si19", "electron_barrier_eV": 0.39, "hole_barrier_eV": 3.8, "interface_energy_J_per_m2": 1.45, "rough_electron_barrier_at_the_opposite_face_eV": 2.42, "k_mesh": [6, 4, 1], "largest_force_eV_per_angstrom": 0.064, "relaxation_settled": true, "thickest_mixed_layer_angstrom": 0.1, "contact_atoms": 35, "contact_atoms_over_3.6_angstrom_from_the_semiconductors": 20, "structure_from_the_learned_potential": {"lattice_angstrom": [[4.718, 2.724, 0.0], [-3.145, 5.448, 0.0], [1.885, 0.055, 34.226]], "species": ["Si", "Si", "Ni", "Ni", "Ni", "Ni", "Si", "Si", "Si", "Ga", "N", "N", "Ga", "Ga", "Ga", "N", "N", "Ga", "N", "N", "Al", "Al", "Al", "Al", "N", "N", "N", "N", "Ga", "Ga", "Ga", "Ga", "N", "N", "N", "N", "Al", "Al", "Al", "Al", "N", "N", "N", "N", "Ga", "Ga", "Ga", "Ga", "N", "N", "N", "N", "Al", "Al", "Al", "Al", "N", "N", "N", "N", "Ga", "Ga", "Ga", "Ga", "N", "N", "N", "N", "Al", "Al", "Al", "Al", "N", "N", "N", "N", "Si", "Si", "Si", "Si", "Ni", "Ni", "Ni", "Ni", "Si", "Si", "Si", "Si", "Ni", "Ni", "Ni", "Ni", "Si", "Si", "Si", "Si", "Ni", "Ni", "Ni", "Ni", "Si", "Si"], "cartesian_positions_angstrom": [[0.224, 4.577, -13.187], [2.578, 2.078, -12.987], [2.384, 4.338, -12.646], [-1.632, 5.627, -12.32], [0.344, 2.345, -12.303], [1.325, 6.508, -11.656], [-1.142, 3.686, -11.225], [4.007, 3.329, -11.254], [1.544, 4.407, -10.561], [-0.774, 6.604, -10.307], [0.026, 3.82, -9.909], [2.933, 3.605, -9.848], [-0.004, 3.629, -7.979], [3.128, 3.607, -7.949], [1.607, 0.933, -8.0], [0.017, 0.011, -7.331], [-1.561, 2.717, -7.311], [1.562, 6.344, -7.748], [1.548, 2.731, -7.269], [-0.004, 5.427, -7.248], [-1.559, 2.718, -5.373], [-0.009, 5.438, -5.349], [0.007, 0.014, -5.378], [1.567, 2.725, -5.38], [1.577, 6.359, -4.847], [-1.575, 6.357, -4.818], [3.148, 3.63, -4.832], [-0.003, 3.627, -4.81], [1.573, 6.356, -2.846], [-1.573, 6.356, -2.846], [3.145, 3.632, -2.846], [0.0, 3.632, -2.846], [-1.573, 2.724, -2.178], [0.0, 5.448, -2.178], [0.0, 0.0, -2.178], [1.573, 2.724, -2.178], [-1.573, 2.724, -0.286], [0.0, 5.448, -0.286], [0.0, 0.0, -0.286], [1.573, 2.724, -0.286], [1.573, 6.356, 0.286], [-1.573, 6.356, 0.286], [3.145, 3.632, 0.286], [0.0, 3.632, 0.286], [1.573, 6.356, 2.252], [-1.573, 6.356, 2.252], [3.145, 3.632, 2.252], [0.0, 3.632, 2.252], [-1.573, 2.724, 2.919], [0.0, 5.448, 2.919], [0.0, 0.0, 2.919], [1.573, 2.724, 2.919], [-1.57, 2.725, 4.793], [-0.0, 5.447, 4.802], [0.002, 0.002, 4.794], [1.573, 2.724, 4.797], [1.578, 6.358, 5.393], [-1.577, 6.357, 5.401], [3.146, 3.634, 5.399], [-0.001, 3.626, 5.405], [1.581, 6.361, 7.325], [3.146, 3.638, 7.334], [1.563, 0.914, 7.341], [-0.0, 3.621, 7.347], [0.004, 5.452, 7.99], [1.59, 2.732, 8.049], [4.704, 2.72, 8.058], [3.133, 5.446, 8.073], [0.016, 5.458, 9.826], [1.613, 2.739, 9.912], [4.692, 2.717, 9.922], [3.13, 5.445, 9.944], [1.561, 0.917, 10.418], [0.034, 3.624, 10.418], [1.533, 6.348, 10.59], [3.176, 3.654, 10.647], [-1.365, 6.012, 12.135], [-0.113, 4.012, 12.136], [1.239, 6.192, 12.461], [3.296, 3.734, 12.534], [-1.485, 3.108, 13.565], [2.608, 1.884, 13.64], [-2.756, 5.328, 13.714], [1.356, 4.065, 13.774], [0.393, 2.06, 14.48], [-0.533, 5.155, 14.644], [0.527, 7.342, 15.611], [2.72, 4.959, 15.581], [1.794, 2.995, 16.209], [-2.055, 4.424, 16.219], [0.606, 5.246, 16.627], [-0.195, 1.149, 16.624], [-0.31, 3.306, 17.313], [-1.224, 6.367, 17.424], [2.889, 3.201, 18.26], [1.956, 6.356, 18.29], [1.044, 4.394, 18.999], [0.298, 0.28, 19.16], [-0.169, 6.583, 19.462], [-1.027, 2.474, 19.291], [-1.049, 4.56, 20.249], [1.138, 2.338, 19.985]]}, "structure_relaxed_in_r2scan": {"lattice_angstrom": [[4.718, 2.724, 0.0], [-3.145, 5.448, 0.0], [1.826, -0.182, 34.172]], "species": ["Si", "Si", "Ni", "Ni", "Ni", "Ni", "Si", "Si", "Si", "Ga", "N", "N", "Ga", "Ga", "Ga", "N", "N", "Ga", "N", "N", "Al", "Al", "Al", "Al", "N", "N", "N", "N", "Ga", "Ga", "Ga", "Ga", "N", "N", "N", "N", "Al", "Al", "Al", "Al", "N", "N", "N", "N", "Ga", "Ga", "Ga", "Ga", "N", "N", "N", "N", "Al", "Al", "Al", "Al", "N", "N", "N", "N", "Ga", "Ga", "Ga", "Ga", "N", "N", "N", "N", "Al", "Al", "Al", "Al", "N", "N", "N", "N", "Si", "Si", "Si", "Si", "Ni", "Ni", "Ni", "Ni", "Si", "Si", "Si", "Si", "Ni", "Ni", "Ni", "Ni", "Si", "Si", "Si", "Si", "Ni", "Ni", "Ni", "Ni", "Si", "Si"], "cartesian_positions_angstrom": [[0.301, 4.823, -13.082], [2.549, 2.447, -12.987], [2.466, 4.737, -12.458], [-1.57, 5.891, -12.295], [0.348, 2.549, -12.282], [1.257, 6.779, -11.793], [-1.121, 3.913, -11.246], [3.981, 3.532, -11.234], [1.506, 4.872, -10.204], [-1.072, 7.099, -10.284], [-0.009, 3.975, -9.886], [2.849, 3.648, -9.841], [-0.035, 3.649, -7.943], [3.152, 3.592, -7.909], [1.605, 0.922, -7.977], [0.027, -0.074, -7.362], [-1.545, 2.686, -7.263], [1.572, 6.239, -8.031], [1.541, 2.743, -7.247], [-0.017, 5.443, -7.22], [-1.567, 2.708, -5.382], [-0.002, 5.442, -5.364], [0.012, -0.031, -5.426], [1.561, 2.718, -5.376], [1.58, 6.342, -4.796], [-1.585, 6.345, -4.798], [3.156, 3.608, -4.81], [-0.006, 3.625, -4.78], [1.573, 6.356, -2.846], [-1.573, 6.356, -2.846], [3.145, 3.632, -2.846], [0.0, 3.632, -2.846], [-1.573, 2.724, -2.178], [0.0, 5.448, -2.178], [0.0, 0.0, -2.178], [1.573, 2.724, -2.178], [-1.573, 2.724, -0.286], [0.0, 5.448, -0.286], [0.0, 0.0, -0.286], [1.573, 2.724, -0.286], [1.573, 6.356, 0.286], [-1.573, 6.356, 0.286], [3.145, 3.632, 0.286], [0.0, 3.632, 0.286], [1.573, 6.356, 2.252], [-1.573, 6.356, 2.252], [3.145, 3.632, 2.252], [0.0, 3.632, 2.252], [-1.573, 2.724, 2.919], [0.0, 5.448, 2.919], [0.0, 0.0, 2.919], [1.573, 2.724, 2.919], [-1.569, 2.72, 4.801], [0.0, 5.442, 4.812], [0.002, -0.003, 4.802], [1.572, 2.72, 4.807], [1.579, 6.352, 5.387], [-1.576, 6.352, 5.394], [3.147, 3.63, 5.392], [-0.001, 3.621, 5.401], [1.588, 6.349, 7.334], [3.151, 3.631, 7.342], [1.567, 0.903, 7.348], [0.001, 3.609, 7.362], [0.009, 5.444, 7.971], [1.595, 2.72, 8.02], [4.71, 2.708, 8.033], [3.137, 5.434, 8.063], [0.018, 5.446, 9.83], [1.621, 2.721, 9.909], [4.695, 2.696, 9.926], [3.136, 5.431, 9.978], [1.56, 0.9, 10.374], [0.048, 3.616, 10.368], [1.534, 6.336, 10.564], [3.178, 3.624, 10.61], [-1.341, 6.012, 12.113], [-0.113, 4.005, 12.103], [1.212, 6.154, 12.461], [3.334, 3.716, 12.502], [-1.474, 3.042, 13.464], [2.619, 1.893, 13.605], [-2.733, 5.335, 13.713], [1.352, 4.071, 13.761], [0.404, 2.07, 14.465], [-0.537, 5.147, 14.626], [0.525, 7.394, 15.573], [2.721, 5.077, 15.54], [1.805, 3.075, 16.184], [-2.075, 4.535, 16.286], [0.593, 5.316, 16.614], [-0.238, 1.227, 16.613], [-0.317, 3.372, 17.316], [-1.23, 6.479, 17.394], [2.856, 3.289, 18.276], [1.906, 6.392, 18.311], [1.007, 4.448, 19.015], [0.289, 0.353, 19.057], [-0.192, 6.671, 19.453], [-1.053, 2.55, 19.316], [-1.095, 4.675, 20.205], [1.083, 2.379, 19.989]]}}, {"contact_face": "(110)", "contact_strains_percent": [3.0, -2.2], "area_angstrom2": 34.3, "formula": "Al16Ga16N34Ni15Si17", "electron_barrier_eV": 1.02, "hole_barrier_eV": 3.16, "interface_energy_J_per_m2": 1.61, "rough_electron_barrier_at_the_opposite_face_eV": 1.73, "k_mesh": [6, 4, 1], "largest_force_eV_per_angstrom": 0.079, "relaxation_settled": true, "thickest_mixed_layer_angstrom": 0.0, "contact_atoms": 32, "contact_atoms_over_3.6_angstrom_from_the_semiconductors": 16, "structure_from_the_learned_potential": {"lattice_angstrom": [[4.718, 2.724, 0.0], [-3.145, 5.448, 0.0], [-1.548, -2.279, 32.687]], "species": ["Si", "Si", "Ni", "Ni", "Si", "Si", "Si", "Ni", "N", "N", "Ga", "Ga", "N", "N", "Ga", "N", "Ga", "N", "Al", "Al", "Al", "Al", "N", "N", "N", "N", "Ga", "Ga", "Ga", "Ga", "N", "N", "N", "N", "Al", "Al", "Al", "Al", "N", "N", "N", "N", "Ga", "Ga", "Ga", "Ga", "N", "N", "N", "N", "Al", "Al", "Al", "Al", "N", "N", "N", "N", "Ga", "Ga", "Ga", "Ga", "N", "N", "N", "N", "Al", "Al", "Al", "Al", "N", "N", "N", "N", "Si", "Si", "Si", "Ni", "Ni", "Si", "Ni", "Ni", "Si", "Si", "Ni", "Ni", "Si", "Si", "Ni", "Ni", "Si", "Si", "Ni", "Ni", "Si", "Si", "Ni", "Ni"], "cartesian_positions_angstrom": [[-1.308, 3.436, -12.777], [0.722, 1.659, -12.06], [-0.831, 5.421, -11.746], [3.182, 4.04, -11.653], [0.576, 7.17, -10.999], [1.089, 4.569, -10.712], [-1.353, 3.251, -10.501], [1.824, 2.402, -10.186], [1.703, 6.155, -9.881], [0.129, 3.524, -9.648], [1.571, 6.335, -7.895], [0.01, 3.63, -7.744], [1.605, 8.185, -7.381], [3.132, 5.382, -7.299], [3.116, 3.551, -8.018], [1.586, 2.721, -7.193], [-1.545, 6.429, -8.084], [-0.032, 5.485, -7.279], [-1.582, 2.7, -5.377], [-0.015, 5.468, -5.371], [0.012, 0.011, -5.418], [1.587, 2.717, -5.326], [1.573, 6.362, -4.842], [-1.582, 6.351, -4.805], [3.163, 3.623, -4.81], [-0.009, 3.636, -4.831], [1.573, 6.356, -2.846], [-1.573, 6.356, -2.846], [3.145, 3.632, -2.846], [0.0, 3.632, -2.846], [-1.573, 2.724, -2.178], [0.0, 5.448, -2.178], [0.0, 0.0, -2.178], [1.573, 2.724, -2.178], [-1.573, 2.724, -0.286], [0.0, 5.448, -0.286], [0.0, 0.0, -0.286], [1.573, 2.724, -0.286], [1.573, 6.356, 0.286], [-1.573, 6.356, 0.286], [3.145, 3.632, 0.286], [0.0, 3.632, 0.286], [1.573, 6.356, 2.252], [-1.573, 6.356, 2.252], [3.145, 3.632, 2.252], [0.0, 3.632, 2.252], [-1.573, 2.724, 2.919], [0.0, 5.448, 2.919], [0.0, 0.0, 2.919], [1.573, 2.724, 2.919], [-1.572, 2.722, 4.801], [0.002, 5.45, 4.804], [0.001, 0.001, 4.806], [1.574, 2.726, 4.803], [1.578, 6.354, 5.397], [-1.572, 6.359, 5.392], [3.144, 3.632, 5.402], [-0.003, 3.632, 5.389], [-0.006, 3.636, 7.332], [1.572, 0.917, 7.338], [1.583, 6.353, 7.345], [3.143, 3.63, 7.355], [0.003, 5.449, 8.01], [-3.139, 5.446, 8.024], [1.553, 2.735, 8.032], [-1.561, 2.721, 8.06], [-0.038, 5.483, 9.876], [-3.085, 5.457, 9.896], [1.524, 2.694, 9.906], [-1.554, 2.712, 9.936], [1.589, 6.351, 10.473], [3.134, 3.578, 10.464], [1.581, 0.921, 10.49], [-0.018, 3.681, 10.579], [3.088, 3.211, 12.195], [1.361, 6.297, 12.245], [-0.172, 4.079, 12.392], [-0.886, 6.434, 12.501], [3.12, 5.181, 13.215], [0.297, 1.336, 13.513], [1.51, 3.269, 13.849], [-2.324, 4.623, 14.033], [-0.025, 6.869, 14.563], [1.957, 5.247, 15.076], [-0.188, 4.79, 15.578], [3.717, 3.51, 15.371], [0.489, 2.545, 15.846], [-2.241, 5.366, 16.348], [2.427, 1.682, 16.813], [-1.525, 3.08, 16.886], [0.937, 5.429, 17.424], [3.053, 3.666, 17.688], [0.699, 3.258, 18.124], [1.483, 7.399, 18.344], [1.414, 1.001, 18.748], [-1.242, 3.837, 19.145], [0.149, 5.562, 19.721], [-0.588, 1.536, 19.679]]}, "structure_relaxed_in_r2scan": {"lattice_angstrom": [[4.718, 2.724, 0.0], [-3.145, 5.448, 0.0], [-1.613, -2.226, 32.695]], "species": ["Si", "Si", "Ni", "Ni", "Si", "Si", "Si", "Ni", "N", "N", "Ga", "Ga", "N", "N", "Ga", "N", "Ga", "N", "Al", "Al", "Al", "Al", "N", "N", "N", "N", "Ga", "Ga", "Ga", "Ga", "N", "N", "N", "N", "Al", "Al", "Al", "Al", "N", "N", "N", "N", "Ga", "Ga", "Ga", "Ga", "N", "N", "N", "N", "Al", "Al", "Al", "Al", "N", "N", "N", "N", "Ga", "Ga", "Ga", "Ga", "N", "N", "N", "N", "Al", "Al", "Al", "Al", "N", "N", "N", "N", "Si", "Si", "Si", "Ni", "Ni", "Si", "Ni", "Ni", "Si", "Si", "Ni", "Ni", "Si", "Si", "Ni", "Ni", "Si", "Si", "Ni", "Ni", "Si", "Si", "Ni", "Ni"], "cartesian_positions_angstrom": [[-1.226, 3.377, -12.811], [0.796, 1.619, -12.086], [-0.76, 5.366, -11.791], [3.24, 4.022, -11.684], [0.588, 7.138, -11.056], [1.137, 4.563, -10.734], [-1.304, 3.251, -10.534], [1.885, 2.412, -10.173], [1.731, 6.158, -9.927], [0.174, 3.529, -9.654], [1.572, 6.339, -7.926], [0.012, 3.631, -7.756], [1.606, 8.183, -7.381], [3.13, 5.382, -7.309], [3.097, 3.53, -8.047], [1.571, 2.729, -7.159], [-1.542, 6.455, -8.101], [-0.027, 5.49, -7.279], [-1.586, 2.698, -5.395], [-0.017, 5.471, -5.384], [0.01, 0.012, -5.436], [1.58, 2.72, -5.321], [1.572, 6.363, -4.829], [-1.585, 6.351, -4.79], [3.162, 3.625, -4.796], [-0.018, 3.64, -4.81], [1.573, 6.356, -2.846], [-1.573, 6.356, -2.846], [3.145, 3.632, -2.846], [0.0, 3.632, -2.846], [-1.573, 2.724, -2.178], [0.0, 5.448, -2.178], [0.0, 0.0, -2.178], [1.573, 2.724, -2.178], [-1.573, 2.724, -0.286], [0.0, 5.448, -0.286], [0.0, 0.0, -0.286], [1.573, 2.724, -0.286], [1.573, 6.356, 0.286], [-1.573, 6.356, 0.286], [3.145, 3.632, 0.286], [0.0, 3.632, 0.286], [1.573, 6.356, 2.252], [-1.573, 6.356, 2.252], [3.145, 3.632, 2.252], [0.0, 3.632, 2.252], [-1.573, 2.724, 2.919], [0.0, 5.448, 2.919], [0.0, 0.0, 2.919], [1.573, 2.724, 2.919], [-1.572, 2.718, 4.806], [0.001, 5.445, 4.81], [0.001, -0.004, 4.813], [1.573, 2.722, 4.809], [1.578, 6.348, 5.392], [-1.571, 6.355, 5.386], [3.144, 3.629, 5.398], [-0.004, 3.626, 5.386], [-0.006, 3.625, 7.338], [1.577, 0.91, 7.341], [1.59, 6.338, 7.35], [3.144, 3.624, 7.36], [0.006, 5.44, 7.994], [-3.137, 5.434, 7.998], [1.557, 2.728, 8.015], [-1.557, 2.71, 8.06], [-0.037, 5.472, 9.876], [-3.081, 5.441, 9.878], [1.526, 2.681, 9.907], [-1.547, 2.697, 9.966], [1.587, 6.341, 10.45], [3.142, 3.55, 10.444], [1.577, 0.908, 10.444], [-0.005, 3.675, 10.561], [3.127, 3.19, 12.188], [1.339, 6.282, 12.228], [-0.171, 4.049, 12.39], [-0.893, 6.402, 12.489], [3.087, 5.179, 13.171], [0.295, 1.389, 13.491], [1.534, 3.292, 13.835], [-2.382, 4.636, 13.995], [-0.021, 6.912, 14.549], [1.943, 5.274, 15.051], [-0.208, 4.83, 15.552], [3.689, 3.573, 15.35], [0.464, 2.592, 15.811], [-2.261, 5.406, 16.291], [2.407, 1.727, 16.761], [-1.546, 3.116, 16.87], [0.913, 5.456, 17.406], [3.042, 3.69, 17.66], [0.694, 3.277, 18.095], [1.492, 7.431, 18.282], [1.427, 1.03, 18.72], [-1.252, 3.855, 19.116], [0.163, 5.576, 19.686], [-0.584, 1.527, 19.628]]}}], "notes_on_the_results": {"notes": ["in cell 1 the two interfaces together hold much more N than the semiconductor's formula gives, as the search could add and remove atoms; a real contact with less N to draw on could have another barrier", "the search could add or remove atoms at the chemical potentials given, as if from a reservoir, and the interface energy includes what that gained; had the two crystals been their only source, with pure elements left over or the alloy's proportions shifted, the same cells would give 1.97 J/m², or less if those elements reacted in turn"]}, "run_times": ["structure search with the learned potential PET-MAD, 4 runs (98 to 112 atoms): 464 to 817 s each on 16 vCPUs (AMD EPYC).", "r²SCAN relaxation in our DFT code, 3 runs (98 to 102 atoms): 106 to 215 s each on 16 vCPUs (AMD EPYC, Intel Xeon).", "r²SCAN single point in our DFT code (102 atoms): 716 s on 16 vCPUs (Intel Xeon).", "r²SCAN single point in our DFT code, 2 runs (98 to 102 atoms): 53 to 84 s each on 16 vCPUs (AMD EPYC)."]}